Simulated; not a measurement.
{"formula": "CaY2Ni9", "space_group": "R-3m", "property": "orbital make-up of the electronic states", "method": {"name": "r²SCAN, with Löwdin's projections of the states", "program": "our DFT code", "known_error": "In our tests on 61 crystals, our DFT code and VASP agreed within 0.05 eV on a centre and 1 point on a share nine times in ten, but another choice of orbitals often changes a share by 10 to 60% of itself, and typically moves a centre by 0.1 eV, or by 0.3 for an early metal's d and 0.7 for a metal's p."}, "notes": ["Our DFT code projects the states on free atoms' orbitals, made orthogonal by Löwdin's method, and our own script averages over energy, so counts and shares are approximate.", "A shell's centre is the mean energy of the middle 80% of its filled states, over all its element's atoms, and its marks are the means around their 10% and 90% points. Its count includes its share of the bonds, so a formally empty shell has one too.", "Energies are from the Fermi level, and states are counted down to −12 eV, or −17 for Y 4d. A shell may have gaps between its marks, so its centre is a mean and needn't be a level. Weight in a distant band can pull a mark far out, and the centre too.", "Densities of states are of both spins, and are converged to about 5%, except beside narrow peaks and in dips. Those at the Fermi level are averaged over about 0.1 eV, so beside a steep edge they take in its tail.", "The rest of the states lies in shells that aren't named, such as most elements' outer s, or in no orbital, as between the atoms. Most metals' empty p shells aren't projected on, so their neighbours' counts and shares take in part of that weight.", "The empty d shell of Ca is projected on for the shares, and not for the counts.", "The d shells of Ca and Y are wide enough to take in part of the neighbours' states, so their weight in the filled states and at the Fermi level can be too high."], "caution": "The crystal's structure or ground state is in some doubt; see the notes after the results.", "values": {"filled_shells": {"Y 4d": {"electrons_per_atom": 2.4, "centre_eV": -2.61, "lower_mark_eV": -4.6, "upper_mark_eV": -0.9}, "Ni 3d": {"electrons_per_atom": 8.9, "centre_eV": -1.93, "lower_mark_eV": -3.4, "upper_mark_eV": -0.6}}, "states_at_the_fermi_level_per_eV_per_atom": 0.69, "mean_states_per_eV_per_atom_in_ranges_from_the_fermi_level": {"−1.5 to 0 eV": 1.82, "−0.3 to 0 eV": 0.71, "0 to 0.3 eV": 0.83, "0 to 1.5 eV": 0.61}, "shares_at_the_fermi_level_percent": {"Ni 3d": 72, "Y 4d": 8, "Ca 3d": 2, "the rest": 17}, "states_at_the_fermi_level_per_eV_per_atom_of_its_element": {"Ca 3d": 0.2, "Y 4d": 0.34, "Ni 3d": 0.66}}, "structure": {"cell": {"a": 4.949, "c": 24.018}, "sites": [["Ca", "3a", 0, 0, 0], ["Y", "6c", 0, 0, 0.138], ["Ni", "3b", 0, 0, 0.5], ["Ni", "6c", 0, 0, 0.3328], ["Ni", "18h", 0.1663, 0.8337, 0.2519]], "relaxed_in": "r²SCAN", "starting_structure": "a calculated one from the Open Quantum Materials Database"}, "ground_state": {"method": "r²SCAN", "program": "our DFT code", "energy_above_hull_meV_per_atom": 22, "magnetic_order": "ferromagnetic"}, "notes_on_the_results": {"notes": ["Within 1.5 eV of the Fermi level the density of states, per eV and atom and averaged over about 0.1 eV, is highest (2.78) at −1.05 eV. Within 1.5 eV of the Fermi level it is lowest (0.43) at +0.50 eV.", "The remaining notes are on the crystal's structure and ground state.", "Another structure of this formula, one built by analogy with a form of Pr₂MgNi₉, in space group R3m, lies 16 meV per atom below the crystal.", "DFT often gives a metal weak moments that the real one lacks, so this one's may not be real."]}, "run_times": {"this_property": ["Our DFT code, r²SCAN single point with density of states, 2 runs (12 atoms, 9×9×9 k-mesh, 16×16×16 k-mesh for the density of states, spin-polarised): 3.6 to 5.2 min each on 16 vCPUs (Intel Xeon).", "Of these, the runs added for the analysis of the shells (methods run: r²SCAN) used 58 vCPU-minutes.", "Of these, the runs added for the analysis of the Fermi level (methods run: r²SCAN) used 83 vCPU-minutes.", "A calculation may also rest on runs that weren't added for it."]}}